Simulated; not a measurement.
{"formula": "MgAl2O4", "space_group": "Pnma", "property": "point defect", "of": {"defect": "F on O's site", "site": ["O", "4c", 0.0883, 0.25, 0.5706]}, "method": {"name": "HSE06 supercell at one k-point, with the atoms held where r²SCAN left them after a search in PBEsol, and corrected for its size", "program": "VASP 6.6.1, with our DFT code for the band gap and the permittivities, and pydefect 0.10.1 for the correction", "known_error": "Twenty donors' levels were 0.13 eV from measured ones on average, but the eight deeper than 0.1 eV were 0.3 off and the worst 1.2."}, "notes": ["Only the nearest neighbours are listed, so longer bonds may be left out.", "The remaining notes are on the crystal's structure and ground state.", "The measured crystal that matches it was made under high pressure, and may be only metastable at normal pressure.", "A real form can lie above another if it is made at high pressure or temperature. DFT can also misrank two forms, as r²SCAN puts rutile above anatase, and hcp Co above bcc.", "The gap in r²SCAN is typically 20 to 30% too narrow, by our tests."], "caution": "Some of these results are doubtful; see the notes after them.", "values": {"host_band_gap_eV": 7.13, "stable_charges": [1, 0], "further_charges_may_be_stable": true, "transition_levels": [{"charges": "+1/0", "above_valence_band_eV": null, "below_conduction_band_eV": null}]}, "structure": {"cell": {"a": 8.661, "b": 2.784, "c": 9.932}, "sites": [["Mg", "4c", 0.2451, 0.25, 0.1524], ["Al", "4c", 0.0585, 0.25, 0.3834], ["Al", "4c", 0.0868, 0.25, 0.8967], ["O", "4c", 0.0883, 0.25, 0.5706], ["O", "4c", 0.2992, 0.25, 0.8315], ["O", "4c", 0.3799, 0.25, 0.5292], ["O", "4c", 0.4638, 0.25, 0.2838]], "relaxed_in": "r²SCAN", "starting_structure": "a measured one from the Crystallography Open Database"}, "ground_state": {"method": "r²SCAN", "program": "our DFT code", "energy_above_hull_meV_per_atom": 90, "magnetic_order": "none"}, "notes_on_the_results": {"notes": ["Charges from +1 to −1 were calculated, in a supercell of 112 atoms whose images lie 10.3 Å apart. There, at one mean-value k-point, away from Γ, VASP relaxed 13 defect structures with PBEsol, and then, with r²SCAN, the best at each charge that the defect held. A relaxation stops, often at its first step in the second functional, once it is predicted to gain under 4 meV more in the first or 8 meV in the second, and that gain is counted. One that runs out of steps may have up to 50 meV left. The size correction (after Kumagai and Oba) uses a static permittivity of 12 to 20 by axis. Of three sites it is on the one that is lowest at a charge of +1, by 0.07 and 0.43 eV in PBEsol. Its other charges were started only there, and on another site its levels may differ. Of the four sites that O has, only three were calculated.", "VASP then ran HSE06 on three of the defect's structures and on the perfect cell, with the atoms held. Those are the states that were stable in r²SCAN or might become so, and the hybrid hasn't tested any other charge. The valence-band top is the perfect cell's highest level, moved by r²SCAN's step from its k-point to the true top, and the gap of 7.1 eV is HSE06's by our DFT code.", "As the Fermi level rises through the gap, the defect's charge goes from +1 to 0. (+1/0) isn't settled: at a charge of 0, the search for a trapped electron found only one that has at most a quarter of its orbital on any one atom, and whose depth this method can't give. Such a carrier can still be a small polaron that one atom shares with its neighbours. By r²SCAN or r²SCAN+rVV10, with the self-interaction taken out, most that we examined had over two thirds of their orbital on seven atoms. It isn't known whether the defect can turn negative.", "Counting from the valence-band top, the study from r²SCAN's energies, in the same gap, has (+1/0) not settled.", "At a charge of +1, it has 3 Al at 1.98 to 2.10 Å and 2 Mg at 2.25 Å, where O had 3 Al at 1.88 to 1.94 Å and 2 Mg at 2.16 Å.", "In HSE06 some of the charge is in a band at a charge of 0, so that state is left out.", "These further numbers aren't settled. A state at a charge of 0 isn't counted, since some of the charge is in a band. If it is counted, then by HSE06's own states, at +1, 0 and −1, (+1/0) lies 0.24 eV inside the conduction band. The energy of an electron in a wide orbital depends on the cell. At its one k-point, the perfect crystal's lowest empty level lies 0.61 eV above the conduction-band bottom, and the electron gains up to 0.14 eV by exchange with itself.", "HSE06 often makes so wide a gap too narrow, by a few tenths of an eV or, in the widest, by over 2 eV, so levels may lie further from one edge or both than is given, and one just inside the true gap may be missed.", "The remaining notes are on the crystal's structure and ground state.", "The crystal lies 90 meV per atom above another structure of this formula, a measured one (COD 9005807) in space group Fd-3m."]}, "run_times": {"this_property": ["Our DFT code, r²SCAN single point (28 atoms, 40 k-points): 9 s on 4 vCPUs (AMD EPYC).", "Our DFT code, HSE06 single point (28 atoms, 24 k-points): 32 s on 16 vCPUs (AMD EPYC).", "Our DFT code, r²SCAN single point with band energies (28 atoms, 108 k-points, bands at 4 k-points): 39 s on 4 vCPUs (Intel Xeon).", "Our DFT code, r²SCAN DFPT Γ-point phonons, permittivity and Born charges with their ground state (28 atoms, 40 k-points, further k-points of its own for the field's response): 45 s on 16 vCPUs (AMD EPYC).", "pydefect, finite-size charge corrections, 21 runs: 2 to 3 s each on 4 vCPUs, summing to 45 s.", "Its runs, timed or not, include those on the perfect crystal, and the semilocal search for the defect's structures."]}}